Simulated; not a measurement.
{"property": "core-level binding energies and their shifts (XPS)", "surface": "β-Si₃N₄(0001) with 6.0 NH₂ and 6.0 NH per nm²", "species": "What this step leaves on the surface.", "step": "Co-reactant's ligand exchange, on β-Si₃N₄(0001) with 6.0 NH₂ and 6.0 NH per nm²: first Hf(NMe₂)₄ binds at N–H and loses NMe₂ as HNMe₂; and in this step NH₃ replaces the grafted group's NMe₂ with NH₂, releasing HNMe₂", "equation": "N–Hf(NMe₂)₃* + NH₃ → N–Hf(NH₂)(NMe₂)₂* + HNMe₂", "notation": "A star marks what is bound to the surface. The atoms before a grafted atom count the surface's hydrogens that its ligands have taken, and it may be bonded to more. NMe₂ is dimethylamido.", "molecules": ["Hf(NMe₂)₄, tetrakis(dimethylamido)hafnium (TDMAH)", "NH₃, ammonia", "HNMe₂, dimethylamine"], "structure_from": "r²SCAN+rVV10 in our DFT code relaxed it, after a search with a learned potential. In that functional the step's energy is -0.05 eV, where a negative one is downhill. That doesn't show that the step occurs, and the product may have lower forms.", "series": ["Core levels after a step on several surfaces: first Hf(NMe₂)₄ binds at X–H and loses NMe₂ as HNMe₂; and in this step NH₃ replaces the grafted group's NMe₂ with NH₂, releasing HNMe₂, changing the surface", "Core levels after a step on β-Si₃N₄(0001) with 6.0 NH₂ and 6.0 NH per nm²: first M(NMe₂)₄ binds at N–H and loses NMe₂ as HNMe₂; and in this step NH₃ replaces the grafted group's NMe₂ with NH₂, releasing HNMe₂, changing the central atom M", "Core levels after a step on β-Si₃N₄(0001) with 6.0 NH₂ and 6.0 NH per nm²: first HfL₄ binds at N–H and loses L as HL; and in this step NH₃ replaces the grafted group's L with NH₂, releasing HL, changing the ligand L", "Core levels after a step on β-Si₃N₄(0001) with 6.0 NH₂ and 6.0 NH per nm²: first a precursor of Hf binds at N–H and loses NMe₂ as HNMe₂; and in this step NH₃ replaces the grafted group's NMe₂ with NH₂, releasing HNMe₂, changing the rest of the precursor", "Core levels after a step on β-Si₃N₄(0001) with 6.0 NH₂ and 6.0 NH per nm²: first Hf(NMe₂)₄ binds at N–H and loses NMe₂ as HNMe₂; and in this step HY replaces the grafted group's NMe₂ with Y, releasing HNMe₂, changing the molecule HY", "Core levels after a step on β-Si₃N₄(0001) with 6.0 NH₂ and 6.0 NH per nm²: NH₃ replaces one NMe₂ of grafted Hf(NMe₂)₄ after another, changing the number of ligands already replaced"], "slab": "The slab was cut from the bulk crystal, with five atomic planes. Its lowest layers are held at the bulk's places, and their cut bonds are capped with H. Its top was annealed with the learned potential PET-MAD-S 1.6, and r²SCAN+rVV10 then chose among several forms. Here its cell has 45 Si, 72 N, 58 H, Hf and 4 C in all, on 1.50 nm², which makes 0.67 of the added species per nm². The crystal's own narrow channels run straight through the slab, to its held back.", "definition": "A binding energy is the energy that takes one electron out of that atom's core shell, with the other electrons relaxed and the nuclei held, as in the main line of an X-ray photoelectron spectrum (XPS). It counts from the clean face's vacuum level, with the substrate's own lines held where they are on the clean face, as spectra are aligned in practice. A measured spectrum counts from the sample's Fermi level, and so lies several eV lower, so it's the distances between the lines here, the substrate's included, that compare with one. A shift is this line less the other, so that a positive one is a higher binding energy. Its initial-state part is the change in the depth of the shell's Kohn–Sham level without a hole, and its final-state part is the rest, which is negative where the hole is better screened. Satellites, multiplets and vibrations are left out.", "method": "Plane-wave PAW DFT in VASP 6.6.1, in r²SCAN, HSE06 and PBEsol, all on that one structure, with a cutoff of 450 eV, real-space projectors, Gaussian smearing of 0.05 eV, the Γ point, and the Coulomb kernel cut off across the vacuum. The PAW files are Si_GW, N_GW, H, Hf_sv_GW and C. Each energy is the difference of two self-consistent total energies, with and without the hole (ΔSCF). The hole is spherical and has no spin, and the rest of the core is frozen. The runs have no spin. The electron leaves the slab. Our own classical correction turns the thin slab, with a hole in every cell, into a thick solid with one hole. It treats the hole as a charge in a layered dielectric (after Komsa and Pasquarello, Phys. Rev. Lett. 110, 095505, 2013), whose permittivity is the slab's own answer to a field in r²SCAN. With a hole the bands' fillings are held, with few or no empty bands, so VASP's warnings of too few bands and of their order are expected. The energy is minimised until a step gains under 3 meV, or for at most 16 steps (twice, if those still gain over 30), in PBEsol from the ground state's orbitals, and then in each other functional from the last one's. That aims at the state which grows out of the ground state, though where the hole pulls an empty level down, electrons can drift into it. Charges are Bader's, from critic2, and count the hole's own. They're only a rough guide to a shift, since a hole makes its atom's basin swell, and the border between two atoms of one element moves easily. So a species' gain of Bader electrons overstates what the hole draws from the slab, most of all where its atom is bonded to the surface. A bond here is a distance within about 0.4 Å of the sum of two covalent radii.", "scale": "The calculation gives only differences, so each functional is made to match one measured line of each element, which no shift depends on: Hf 4f7/2 at 14.2 eV from the Fermi level in hafnium (as given by the X-Ray Data Booklet), with HSE06 made to match r²SCAN on HfCl4 gas instead; N 1s at 405.52 eV in NH3 gas (as given by Jana and Herbert, 2023); C 1s at 290.84 eV in CH4 gas (as given by Wang and Chong, 2025); Si 2p3/2 at 107.1 eV in SiH4 gas (our estimate from the 107.3 eV that Ozaki et al., 2016 give for Si 2p, which we take for the doublet's centre). ", "known_errors": "Our lab check was on OH, water and small molecules on oxides, half of them on TiO₂. r²SCAN missed 14 measured shifts between two lines of one element in one sample by 0.30 eV on average, or 11% of their mean size (HSE06 by 0.31 eV and PBEsol by 0.29 eV), and by 1.1 at most, and had the right sign in 14 of the 14 of 0.2 eV or more. It missed 4 distances between lines of unlike elements by 0.34 eV on average, or 0.16% (HSE06 by 0.26 eV and PBEsol by 0.53 eV), and by 0.5 at most. That met our own marks. It had no case like this one, with such a species on this sort of substrate, so these values' errors may be larger. A transition metal's own line in a compound is less sure: r²SCAN missed 6 measured shifts of Ti, Cr, Fe and Co between gases by 0.45 eV on average, or 18% (HSE06 by 0.30 eV). The scale of Hf is set in a metallic crystal, and carries over to other materials less well. On such scales r²SCAN's binding energies of gases were off from measurements by -0.1 to +0.1 eV for Sn, -1.2 to -0.3 eV for Ti, -1.1 to -0.3 eV for Cr, +0.3 to +0.4 eV for Fe and +0.2 to +0.9 eV for Co (at most 0.3%), and no other element was tested. A distance between such a line and another element's has that error too, and shifts between like compounds should be surer. On the molecules by which we chose the PAW files, r²SCAN's shifts differed on average from those of all-electron PySCF, whose whole core relaxes, by 0.04 eV for Hf (2%; 3 molecules; 0.25 eV in the final-state part alone), 0.04 eV for N (1%; 8 molecules; 0.02 eV in the final-state part alone), 0.05 eV for C (1%; 10 molecules; 0.03 eV in the final-state part alone) and 0.18 eV for Si (7%; 6 molecules; 0.11 eV in the final-state part alone). In tests on a few insulators and semiconductors, a line moved by 0.03 eV on average and 0.16 at most with the holes twice as far apart, at the same coverage (21 holes, in PBEsol); by 0.03 eV on average and 0.10 at most with a thicker slab (9 holes, in PBEsol); by 0.01 eV on average and 0.08 at most with a finer k-mesh (15 holes, in PBEsol); by 0.03 eV on average and 0.13 at most with a cutoff of 600 eV and exact projectors (9 holes, in r²SCAN). Between our thin slabs of one compound, the distance of the substrate's own lines from each other varies by up to about 0.4 eV (0.7 in SrTiO₃). No shift of a surface species from a free molecule was checked against measurements, and such a one also has the error of the face's vacuum level. The lines are for this coverage, and include the field of the species in the other cells. In three PBEsol tests outside metals, a quarter of the coverage moved a line by 0.14 to 0.37 eV, or 14 to 27% of the species' change to the vacuum level. A line also depends on its structure: bonds 0.02 Å shorter moved one molecule's Hf 4f by 0.22 eV.", "substrate": {"about": "Its own lines are of a hole on one atom near the clean slab's middle, which is only 4 Å under its outermost atoms, moved by their initial-state shifts to the mean of that element's atoms there.", "binding_energy_eV": {"Si 2p3/2": {"r²SCAN": 104.67, "HSE06": 104.68, "PBEsol": 104.55}, "N 1s": {"r²SCAN": 400.42, "HSE06": 400.44, "PBEsol": 400.55}}, "standard_deviation_of_those_atoms'_levels_in_r²SCAN_eV": {"Si": 0.05, "N": 0.1}, "electronic_permittivity_in_the_slab's_middle_in_r²SCAN": 4.1, "change_of_the_vacuum_level_from_the_clean_face's_in_r²SCAN_eV": 0.62}, "lines": [{"line": "Hf 4f7/2", "atom": "Hf1", "which_is": "Hf in C4H14HfN3, bonded to 3 N, and to 2 N of the surface", "atoms_like_it_with_itself": 1, "bond_lengths_ang": {"N": [2.05, 2.06, 2.11], "surface N": [2.12, 2.55]}, "height_over_the_clean_face's_outermost_heavy_atom_ang": 1.5, "binding_energy_eV": {"r²SCAN": 19.08, "HSE06": 19.05, "PBEsol": 18.76}, "shifts": [{"from": "free Hf(NMe2)4's Hf bonded to 4 N", "eV": {"r²SCAN": -1.11, "HSE06": -1.14, "PBEsol": -1.15}, "initial-state_part_in_r²SCAN_eV": -0.29, "final-state_part_in_r²SCAN_eV": -0.82}], "in_r²SCAN": {"bader_charge_without_and_with_the_hole_e": [2.41, 2.42], "species'_gain_of_bader_electrons_with_the_hole": 0.35, "correction_for_the_hole's_images_already_included_eV": 2.39}}, {"line": "N 1s", "atom": "N2", "which_is": "N in C4H14HfN3, bonded to 2 H and Hf", "atoms_like_it_with_itself": 1, "bond_lengths_ang": {"H": [1.01, 1.01], "Hf": [2.11]}, "hydrogen_bonds": ["accepted from N, 2.08 Å from the H"], "height_over_the_clean_face's_outermost_heavy_atom_ang": 2.2, "binding_energy_eV": {"r²SCAN": 401.17, "HSE06": 401.18, "PBEsol": 401.24}, "shifts": [{"from": "the substrate's own line", "eV": {"r²SCAN": 0.75, "HSE06": 0.74, "PBEsol": 0.69}, "initial-state_part_in_r²SCAN_eV": 0.02, "final-state_part_in_r²SCAN_eV": 0.73}, {"from": "free NH3's N bonded to 3 H", "eV": {"r²SCAN": -4.35, "HSE06": -4.34, "PBEsol": -4.28}, "initial-state_part_in_r²SCAN_eV": -1.7, "final-state_part_in_r²SCAN_eV": -2.65}], "in_r²SCAN": {"bader_charge_without_and_with_the_hole_e": [-1.4, -1.26], "species'_gain_of_bader_electrons_with_the_hole": 0.17, "correction_for_the_hole's_images_already_included_eV": 2.42}}, {"line": "C 1s", "atom": "C3", "which_is": "C in C4H14HfN3, bonded to 3 H and N", "atoms_like_it_with_itself": 4, "bond_lengths_ang": {"H": [1.09, 1.1, 1.1], "N": [1.45]}, "height_over_the_clean_face's_outermost_heavy_atom_ang": 4.4, "binding_energy_eV": {"r²SCAN": 289.19, "HSE06": 289.19, "PBEsol": 289.2}, "shifts": [{"from": "free Hf(NMe2)4's C bonded to 3 H and N (the mean of 8 such atoms, at 290.92 eV in r²SCAN, which lie from 290.85 to 290.98)", "eV": {"r²SCAN": -1.72, "HSE06": -1.75, "PBEsol": -1.69}, "initial-state_part_in_r²SCAN_eV": -0.96, "final-state_part_in_r²SCAN_eV": -0.76}], "in_r²SCAN": {"bader_charge_without_and_with_the_hole_e": [0.43, -0.73], "species'_gain_of_bader_electrons_with_the_hole": 0.14, "range_of_the_like_atoms'_initial-state_shifts_from_this_one_eV": [0.0, 0.28], "correction_for_the_hole's_images_already_included_eV": 2.66}}, {"line": "N 1s", "atom": "N4", "which_is": "N in C4H14HfN3, bonded to 2 C and Hf", "atoms_like_it_with_itself": 2, "bond_lengths_ang": {"C": [1.44, 1.45], "Hf": [2.05]}, "height_over_the_clean_face's_outermost_heavy_atom_ang": 3.0, "binding_energy_eV": {"r²SCAN": 401.13, "HSE06": 401.16, "PBEsol": 401.35}, "shifts": [{"from": "the substrate's own line", "eV": {"r²SCAN": 0.71, "HSE06": 0.72, "PBEsol": 0.8}, "initial-state_part_in_r²SCAN_eV": 0.3, "final-state_part_in_r²SCAN_eV": 0.41}, {"from": "free Hf(NMe2)4's N bonded to 2 C and Hf", "eV": {"r²SCAN": -1.83, "HSE06": -1.84, "PBEsol": -1.78}, "initial-state_part_in_r²SCAN_eV": -1.04, "final-state_part_in_r²SCAN_eV": -0.79}], "in_r²SCAN": {"bader_charge_without_and_with_the_hole_e": [-1.27, -1.19], "species'_gain_of_bader_electrons_with_the_hole": 0.15, "range_of_the_like_atoms'_initial-state_shifts_from_this_one_eV": [0.0, 0.27], "correction_for_the_hole's_images_already_included_eV": 2.53}}, {"line": "N 1s", "atom": "N5", "which_is": "surface N bonded to 2 H and Si, and to Hf of the species", "atoms_like_it_with_itself": 1, "bond_lengths_ang": {"H": [1.01, 1.02], "Si": [1.76], "species Hf": [2.55]}, "height_over_the_clean_face's_outermost_heavy_atom_ang": 0.1, "binding_energy_eV": {"r²SCAN": 402.63, "HSE06": 402.67, "PBEsol": 402.59}, "shifts": [{"from": "the substrate's own line", "eV": {"r²SCAN": 2.21, "HSE06": 2.23, "PBEsol": 2.04}, "initial-state_part_in_r²SCAN_eV": 1.45, "final-state_part_in_r²SCAN_eV": 0.76}], "in_r²SCAN": {"bader_charge_without_and_with_the_hole_e": [-1.61, -1.44], "correction_for_the_hole's_images_already_included_eV": 2.2}}, {"line": "N 1s", "atom": "N6", "which_is": "surface N bonded to H and Si, and to Hf of the species", "atoms_like_it_with_itself": 1, "bond_lengths_ang": {"H": [1.01], "Si": [1.7], "species Hf": [2.12]}, "hydrogen_bonds": ["accepted from N, 2.26 Å from the H"], "height_over_the_clean_face's_outermost_heavy_atom_ang": 0.1, "binding_energy_eV": {"r²SCAN": 400.25, "HSE06": 400.29, "PBEsol": 400.39}, "shifts": [{"from": "the substrate's own line", "eV": {"r²SCAN": -0.17, "HSE06": -0.15, "PBEsol": -0.16}, "initial-state_part_in_r²SCAN_eV": -0.27, "final-state_part_in_r²SCAN_eV": 0.1}], "in_r²SCAN": {"bader_charge_without_and_with_the_hole_e": [-1.81, -1.48], "correction_for_the_hole's_images_already_included_eV": 2.22}}], "agreement_of_the_functionals": {"shifts_whose_sign_they_agree_on": 8, "shifts_whose_sign_they_disagree_on": 0, "their_mean_span": "0.07 eV, or 5% of the shifts' mean size"}, "clean_face's_top_atoms'_binding_energies_in_r²SCAN_eV": ["N bonded to 2 H and Si, 0.0 Å deep: 402.16", "N bonded to H and 2 Si, 1.5 Å deep: 400.95", "N bonded to 3 Si, 1.2 Å deep: 400.59", "N bonded to 3 Si, 2.9 Å deep: 400.64"], "structure": {"about": "In Å, with z along the outward normal. The atoms with lines are numbered, and the rest of the species and the slab's nearest atoms follow.", "cell_ang": [[13.158, 0.0, 0.0], [-6.579, 11.395, 0.0], [0.0, 0.0, 24.0]], "atoms": ["Hf1 0.00 0.00 0.00", "N2 1.94 -0.46 0.68", "C3 -0.06 0.98 2.88", "N4 -0.12 1.40 1.50", "N5 0.60 -2.09 -1.34", "N6 -0.88 1.36 -1.38", "C -1.30 -2.52 1.35", "N -1.47 -1.21 0.78", "C -2.71 -0.60 1.22", "H -1.36 -2.50 2.45", "H -2.07 -3.23 1.01", "H -0.32 -2.94 1.09", "H -3.58 -1.23 0.98", "H -2.86 0.37 0.74", "H -2.72 -0.44 2.31", "C 0.01 2.83 1.39", "H -0.09 3.15 0.35", "H 0.99 3.19 1.76", "H -0.76 3.35 1.98", "H -0.20 -0.10 2.97", "H 0.92 1.22 3.34", "H -0.83 1.48 3.49", "H 2.55 -1.25 0.49", "H 2.33 0.03 1.47", "H 1.56 -2.31 -1.11", "H -1.62 2.01 -1.14", "H 0.07 -2.94 -1.23", "Si -0.05 1.57 -2.84", "Si 0.35 -1.38 -2.93", "H 2.86 0.89 -0.61", "H 0.64 4.43 -1.31", "H -4.02 -2.69 -0.65", "H -1.70 -0.54 -2.30", "H -2.54 -2.17 -1.20", "N 1.03 0.19 -2.70", "N -1.34 -1.20 -2.99", "N -3.47 -2.45 -1.47", "H 3.49 -1.69 -2.13", "H -3.56 2.03 -2.25", "N 0.98 2.93 -2.95", "N -0.96 1.61 -4.33", "H 1.74 -4.70 -2.26", "N 0.79 -2.22 -4.36", "N 0.99 -4.65 -2.94", "N 0.93 5.38 -1.47", "N -3.17 2.66 -2.95", "N 3.20 1.32 -1.47", "H 0.93 5.92 -0.61"]}, "run_times": ["the ground state of a slab in VASP, in PBEsol and then r²SCAN and then HSE06, with its answer to a field (180 atoms): 2,379 s on 16 vCPUs (AMD EPYC).", "a core hole of a slab in VASP, in PBEsol and then r²SCAN and then HSE06, 6 runs (180 atoms): 962 to 1,384 s each on 16 vCPUs (AMD EPYC, Intel Xeon)."]}